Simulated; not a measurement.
{"formula": "La2CuFeO6", "space_group": "R-3", "property": "magnetic ordering temperature, exchange couplings and magnons", "method": {"name": "r²SCAN linear response, with a classical Monte Carlo", "program": "The DFT code and UppASD 6.0.2", "known_error": "On insulators it came within a fifth of the measured ordering temperature for 10 of 16 in our first test, but within a quarter for only 3 of 11 in a second, where it gave 0.5 to 5 times the measured one."}, "notes": ["The spins are turned slightly, with all the electrons free to relax, and the energy is mapped on E = −Σ J e·e over pairs of unit vectors, so a positive J favours parallel spins.", "In a ferrimagnet the Curie–Weiss temperature describes only the susceptibility far above the transition, and says little about the transition itself.", "The response is on a k-mesh of 216 points, with 112 empty bands and a smearing of 0.05 eV.", "The response leaves out the U with which the crystal was relaxed.", "The Curie–Weiss temperature is much rougher than an ordering temperature, and can have the wrong sign where couplings compete.", "A coupling's neighbours are the number of such pairs that an atom of its first site has, on average.", "For Cr, Mn, Fe and Ni, r²SCAN's couplings are about 1.1 to 1.7 times too strong (judging by Alaei et al., arXiv:2504.15764). Classical spins order too low, which partly hides that in the temperature.", "On Cu, r²SCAN's magnons are probably too high, as Sr₂CuO₂Cl₂'s are by over half.", "The remaining notes are on the crystal's structure and ground state.", "In our tests on ten oxides and oxychlorides of divalent Cu, the gap in r²SCAN with a U missed measured ones by 0.4 eV on average, and was from 1.0 too narrow to 0.4 too wide.", "r²SCAN+U can choose the wrong magnetic order, or give one to a crystal that really has none.", "Where Cu is beyond divalent, the gap and the moments can be false: r²SCAN with a U gave both to LaCuO₃, whose films are paramagnetic metals (Wang et al., arXiv:2504.07369, 2025)."], "caution": "Some of these results are doubtful; see the notes after them.", "structure": {"cell": {"a": 5.545, "c": 13.3}, "sites": [["La", "6c", 0, 0, 0.2496], ["Cu", "3a", 0, 0, 0], ["Fe", "3b", 0, 0, 0.5], ["O", "18f", 0.0024, 0.4397, 0.2497]], "relaxed_in": "r²SCAN+U (U = 3 eV on Cu and 2.5 eV on Fe)", "starting_structure": "a calculated one, made by putting other elements into a structure from the Materials Project or the Crystallography Open Database and relaxing it with the learned potential PET-OMat"}, "values": {"curie_temperature_K": 756, "mean_field_temperature_K": 974, "curie_weiss_temperature_K": -439, "model_keeps_the_order": true, "magnon_bandwidth_meV": 481, "spin_wave_stiffness_meV_Å2": 1140, "exchange_stiffness_pJ_per_m": 12, "mean_spins_with_what_they_induce_μB": {"Cu": 1.27, "Fe": 4.26}, "chief_couplings": [{"pair": "Cu–Fe", "distance_Å": 3.89, "neighbours": 6, "spins": "opposed", "J_meV": -36.4}, {"pair": "Cu–Cu", "distance_Å": 5.55, "neighbours": 6, "spins": "parallel", "J_meV": 2.1}, {"pair": "Cu–Cu", "distance_Å": 7.79, "neighbours": 6, "spins": "parallel", "J_meV": 5.3}]}, "ground_state": {"method": "r²SCAN+U", "program": "dft", "energy_above_hull_meV_per_atom": 0, "magnetic_order": "ferrimagnetic"}, "notes_on_the_results": {"notes": ["In this calculation it is an insulator. That is judged on a k-mesh, between whose points so narrow a gap may close.", "All of one atom's couplings add up to: Cu +274, Fe +228 meV. In such a sum each counts as positive where it favours this order. The model fades them out between 7 and 14 Å, and each sum is of the faded ones, though the chief couplings are given whole. In the model, parallel spins lie 223 meV per spin above this order, with the structure held.", "In the model this order is stable against every small turn, so no spiral, canting or other order lies lower.", "The magnons are from linear spin-wave theory without anisotropy. The highest magnons lie above this calculation's gap of about 0.30 eV, though the theory assumes that they lie far below the electrons' own excitations. So their bandwidth may be far too high.", "With the same couplings, quantum spins that all had one S would have mean-field and Curie–Weiss temperatures (S + 1)/S times as large as these classical ones. But the model's moments differ in size, and if the real spins do too, no such factor holds."]}, "run_times": {"this_property": ["r²SCAN single point (10 atoms, 5×5×5 k-mesh, spin-polarised, light settings): 11 s on 4 vCPUs (AMD EPYC).", "r²SCAN single point with exchange couplings (10 atoms, 6×6×6 k-mesh, spin-polarised): 97 s on 16 vCPUs (AMD EPYC).", "UppASD, classical Heisenberg Monte Carlo temperature scan with the model's ground state and spin waves (2 spins and 190 couplings per cell, supercells of some thousands of spins): 19 s on 16 vCPUs (Intel Xeon).", "Together these used 32 vCPU-minutes."]}}